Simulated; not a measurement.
{"what": "The passage of one Mo atom through monolayer 1H-WSe₂ with two Se vacancies, one in each face and as close as they can be.", "series": ["Metals through monolayer 1H-WSe₂ with two Se vacancies, one in each face and as close as they can be (the metal changes)", "Mo through openings in monolayer 1H-WSe₂ (the opening changes)", "Mo through sheets with two chalcogen vacancies, one in each face and as close as they can be (the sheet changes)"], "method": "Plane-wave PAW DFT in our DFT code, with a smooth cutoff about 450 eV, Gaussian smearing of 0.01 eV, a dipole correction and a search for lower electronic states at each minimum and top. Structures, and every value that names no other method, are from r²SCAN+rVV10 on Γ alone, at its own lattice constant. The values of HSE06+rVV10, rev-vdW-DF2, RPBE are single points at those structures, and not their own minima or saddles. HSE06's rVV10 has our DFT code's own fitted damping. RPBE has no dispersion. Each value under energies includes the change that r²SCAN+rVV10 gave on a Γ-centred 3×3 k-mesh. The periodic cell is neutral, with one guest, and the sheet free-standing, with no substrate, metal film or field. Energies are static, with no zero-point or thermal terms, and with collinear spin and no spin–orbit coupling.", "search": "The learned potential PET-MAD-S 1.6 proposed the structures: it dropped the atom on up to ten spots of each face (or of one, where they're alike) and put it at 16 random places in the sheet, all within 2.5 Å of the defect's middle, and relaxed 13 ways through, of which 2 had their minima relaxed in DFT. The minima and tops given here were then relaxed in r²SCAN+rVV10, with every atom free and the cell fixed, the tops by a climbing elastic band. The atom was also dropped into the widest channel in r²SCAN+rVV10 itself. The path is the lowest over all those hops, which may be joined through copies by symmetry. Hops that looked far lower than the highest weren't climbed. No path was tried on which the atom stays behind in place of one of the sheet's, so a lower route may exist. The landings and the path were chosen on the coarser k-mesh. In choosing the deepest minimum, one more within 0.15 eV of the lowest was also compared on the finer one.", "lab_check": "The barriers are unchecked, as we found no measured one for a metal's passage through a known opening. Against related measurements, mostly on supported sheets or bulk crystals, r²SCAN+rVV10 missed two of our marks. Taking a top under the free atom's energy plus 0.3 eV as passable, it gave 4 of 5 reported outcomes (3 of them inferred with DFT's help), but not the only one that was blocked, Au at bilayer silica. For K on graphene it gave a binding 46% (0.46 eV) stronger, and a height just over 7% lower, than those on graphite, against marks of 25% and 7%. It met our marks on 6 bond lengths in graphene's holes (1.2% off on average; 4 are EXAFS fits of N-doped carbon powders) and on adatoms' sites and magnetism (5 of 6 right, but not Co's site).", "known_errors": "The search can miss a lower path or minimum. A second one, with other random starts and twice the effort, moved 5 of 58 random cases' barriers by over 0.1 eV: one down by 0.4 eV (53%), and four up by 8 to 14%. Another learned potential led DFT to a barrier over 0.1 eV lower in 2 of 27 (by 4 to 5%), and to such a deeper minimum in 1 of 28 (by 7% of its binding). Cells about twice as large moved 10 barriers by 0.05 eV on average (1.5% of their mean, but 45% of the smallest), and their binding energies by up to 7%, though the cases that depend most on the k-mesh weren't among them. In 4 cases VASP, on the same structures, differed by up to 0.02 eV in the barrier (at most 8%) and up to 0.13 eV in the binding energy (29% of that one).", "definitions": "A minimum counts if the guest has pulled none of the sheet's atoms from its place and lies within 3.3 Å of the defect's axis, or else only where no other was found. A landing is the lowest such one that an atom dropped from that side relaxed into, which can lie within the sheet, or at which the proposed paths stopped at over 2.2 Å from the middle on that side, if the way from there has the same top. A barrier is the path's top over that landing, so it leaves out the energy to get away again afterwards. The binding energy is the free atom's and the empty sheet's, less that of the deepest minimum that counts, which needn't lie on the path. A height is over the sheet's middle plane, as that lies about the atom. The solid metal is bcc Mo.", "empty_sheet": {"cell": "W27Se52", "unstrained_lattice_constant_A": 3.299, "faces_are_alike": true, "widest_straight_channel_radius_to_the_nuclei_A": 1.79, "cell_moment_muB": {"r²SCAN+rVV10": 0.0, "HSE06+rVV10": 0.0, "rev-vdW-DF2": 0.0, "RPBE": 0.0}, "highest_filled_and_lowest_empty_level_from_the_upper_vacuum_eV": {"r²SCAN+rVV10": [-5.39, -4.09], "HSE06+rVV10": [-5.62, -3.93]}, "about": "This is the lowest form that was found from starts near the plain cut. One whose atoms have hopped to other sites could be lower.", "largest_move_as_the_opening_relaxed_A": 0.29}, "free_atom_moment_muB": {"r²SCAN+rVV10": 6.0, "HSE06+rVV10": 6.0, "rev-vdW-DF2": 6.0, "RPBE": 6.0}, "outcome": "In r²SCAN+rVV10 the cell's moment is 0 μB at the upper landing and 2 at the top, so the barrier assumes that the spin changes freely on the way. In r²SCAN+rVV10 the opening holds the atom 2.6 eV more tightly than the perfect sheet does, so getting away costs more than passing.", "energies": {"barrier_from_above_eV": {"r²SCAN+rVV10": 1.86, "HSE06+rVV10": 1.72, "rev-vdW-DF2": 2.06, "RPBE": 2.15}, "binding_energy_eV": {"r²SCAN+rVV10": 3.35, "HSE06+rVV10": 3.49, "rev-vdW-DF2": 4.14, "RPBE": 2.91}, "top_over_the_free_atom_eV": {"r²SCAN+rVV10": -1.49, "HSE06+rVV10": -1.77, "rev-vdW-DF2": -2.08, "RPBE": -0.76}, "deepest_minimum_over_the_solid_metal_eV": {"r²SCAN+rVV10": 2.64}, "top_over_the_solid_metal_eV": {"r²SCAN+rVV10": 4.5}, "deepest_minimum_over_an_adatom_on_the_perfect_sheet_eV": {"r²SCAN+rVV10": -2.63, "HSE06+rVV10": -2.73, "rev-vdW-DF2": -3.31, "RPBE": -2.65}, "top_over_an_adatom_on_the_perfect_sheet_eV": {"r²SCAN+rVV10": -0.77, "HSE06+rVV10": -1.01, "rev-vdW-DF2": -1.25, "RPBE": -0.51}}, "agreement": {"barrier_from_above": "The 4 functionals span 0.43 eV (23% of r²SCAN+rVV10's value), and agree on the sign.", "binding_energy": "The 4 functionals span 1.23 eV (37% of r²SCAN+rVV10's value), and agree on the sign.", "top_over_the_free_atom": "The 4 functionals span 1.32 eV (89% of r²SCAN+rVV10's value), and agree on the sign."}, "rates": {"about": "log₁₀ of the passages a second of an atom at the upper landing, by Arrhenius's law with an assumed, and not calculated, attempt frequency of 10¹³ per second. It leaves out getting away on the far side, and the atom's leaving by easier ways.", "at_100_C": {"r²SCAN+rVV10": -12.1, "HSE06+rVV10": -10.2, "rev-vdW-DF2": -14.8, "RPBE": -16.0, "spread_in_decades": 5.8}, "at_400_C": {"r²SCAN+rVV10": -0.9, "HSE06+rVV10": 0.1, "rev-vdW-DF2": -2.4, "RPBE": -3.1, "spread_in_decades": 3.2}}, "landing_from_above": {"height_A": 1.55, "nearest_neighbours_A": {"W": [2.41, 2.42, 2.6], "Se": [2.74, 2.76]}, "guest_hirshfeld_moment_muB": 0.0, "guest_bader_charge_e": 0.26, "sheet_bonds_opened": ["W–W from 2.80 to 3.61 Å"], "largest_move_of_a_sheet_atom_A": 0.41, "cell_moment_muB": {"r²SCAN+rVV10": 0.0, "HSE06+rVV10": 0.0, "rev-vdW-DF2": 0.0, "RPBE": 0.0}, "highest_filled_and_lowest_empty_level_from_the_upper_vacuum_eV": {"r²SCAN+rVV10": [-4.8, -3.97], "HSE06+rVV10": [-5.04, -3.81]}}, "top_of_the_path": {"height_A": 0.46, "nearest_neighbours_A": {"W": [2.43, 2.59, 2.6, 3.23], "Se": [2.73]}, "guest_hirshfeld_moment_muB": 1.45, "guest_bader_charge_e": 0.28, "sheet_bonds_opened": ["W–W from 2.80 to 4.83 Å", "W–W from 2.81 to 4.58 Å"], "sheet_bonds_made": ["Se–W from 4.40 to 2.70 Å", "Se–W from 4.40 to 2.72 Å"], "largest_move_of_a_sheet_atom_A": 1.75, "cell_moment_muB": {"r²SCAN+rVV10": 2.0, "HSE06+rVV10": 2.0, "rev-vdW-DF2": 2.0, "RPBE": 2.0}, "highest_filled_and_lowest_empty_level_from_the_upper_vacuum_eV": {"r²SCAN+rVV10": [-4.77, -4.25], "HSE06+rVV10": [-5.04, -4.14]}, "energy_of_bending_the_sheet_alone_eV": 4.2}, "path": {"about": "From above to below, in r²SCAN+rVV10, without the finer mesh. Energies count from the landing from above, and the images' include the smearing's entropy.", "steps": [{"minimum_eV": 0.0, "height_A": 1.55, "nearest_neighbours_A": {"W": [2.41, 2.42, 2.6], "Se": [2.74, 2.76]}}, {"hop": "climbed", "top_eV": 0.21, "images_height_A": [1.55, 1.59, 1.75, 1.88, 1.91], "images_eV": [0.0, 0.06, 0.21, 0.07, 0.03], "images_cell_moment_muB": [0.0, 0.0, 0.0, 2.0, 2.0]}, {"minimum_eV": 0.03, "height_A": 1.91, "nearest_neighbours_A": {"W": [2.56, 2.56, 2.56]}}, {"hop": "climbed", "top_eV": 1.8, "images_height_A": [1.91, 1.53, 1.3, 1.03, 0.46, -0.02], "images_eV": [0.03, 0.02, 0.82, 1.26, 1.8, 1.69], "images_cell_moment_muB": [2.0, 0.0, 0.0, 0.0, 2.0, 2.0]}, {"minimum_eV": 1.69, "height_A": -0.02, "nearest_neighbours_A": {"W": [2.41, 2.58, 2.65, 3.09], "Se": [2.76, 2.76]}}, {"hop": "a copy of another by symmetry", "top_eV": 1.8, "images_height_A": [0.02, -0.46, -1.03, -1.3, -1.53, -1.91], "images_eV": [1.69, 1.8, 1.26, 0.82, 0.02, 0.03], "images_cell_moment_muB": [2.0, 2.0, 0.0, 0.0, 0.0, 2.0]}, {"minimum_eV": 0.03, "height_A": -1.91, "nearest_neighbours_A": {"W": [2.56, 2.56, 2.56]}}, {"hop": "a copy of another by symmetry", "top_eV": 0.21, "images_height_A": [-1.91, -1.88, -1.75, -1.59, -1.55], "images_eV": [0.03, 0.07, 0.21, 0.06, 0.0], "images_cell_moment_muB": [2.0, 2.0, 0.0, 0.0, 0.0]}, {"minimum_eV": 0.0, "height_A": -1.55, "nearest_neighbours_A": {"W": [2.41, 2.42, 2.6], "Se": [2.74, 2.76]}}], "crosses_this_far_from_the_axis_A": 1.0, "higher_paths_tops_eV": [1.86]}, "structures": {"about": "Cartesian positions in Å, from r²SCAN+rVV10, of the guest and of 24 of the sheet's atoms about its way.", "cell": [[14.846, 8.572, 0.0], [-14.846, 8.572, 0.0], [0.0, 0.0, 17.0]], "empty": ["W 3.25 -1.87 0.00", "W 1.40 0.81 0.00", "Se 3.16 0.02 1.65", "Se 3.16 0.02 -1.65", "Se -4.93 2.85 -1.66", "W 4.89 0.95 0.00", "W -1.40 0.81 0.00", "W -3.27 3.76 0.00", "Se -1.59 2.73 1.65", "Se -1.59 2.73 -1.65", "W 0.00 3.75 0.00", "Se 1.59 2.73 1.65", "Se 1.59 2.73 -1.65", "W 3.27 3.76 0.00", "W -1.62 -4.71 0.00", "W -3.25 -1.87 0.00", "Se -1.56 -2.74 1.65", "Se -1.56 -2.74 -1.65", "W 0.00 -1.62 0.00", "Se 1.56 -2.74 1.65", "Se 1.56 -2.74 -1.65", "W -4.89 0.95 0.00", "Se -3.16 0.02 1.65", "Se -3.16 0.02 -1.65"], "landing_from_above": ["Mo 0.00 0.55 1.57", "W 3.36 -1.85 0.00", "W 1.81 0.78 -0.01", "Se 3.40 -0.02 1.70", "Se 3.38 -0.07 -1.79", "Se -4.95 2.85 -1.69", "W 4.99 0.93 -0.05", "W -1.80 0.80 -0.01", "W -3.31 3.75 0.00", "Se -1.66 2.74 1.71", "Se -1.61 2.75 -1.62", "W -0.01 3.76 0.06", "Se 1.65 2.74 1.70", "Se 1.61 2.74 -1.62", "W 3.30 3.75 0.00", "W -1.64 -4.67 0.02", "W -3.36 -1.85 0.00", "Se -1.64 -2.71 1.70", "Se -1.59 -2.68 -1.60", "W 0.00 -1.60 0.12", "Se 1.64 -2.71 1.69", "Se 1.59 -2.68 -1.60", "W -4.99 0.93 -0.04", "Se -3.40 -0.01 1.70", "Se -3.37 -0.06 -1.79"], "top_of_the_path": ["Mo -0.58 0.69 0.48", "W 3.34 -1.89 0.02", "W 1.80 0.82 0.04", "Se 3.37 -0.05 1.75", "Se 3.34 -0.06 -1.71", "Se -4.84 2.77 -1.60", "W 5.00 0.90 0.01", "W -2.96 1.59 -0.02", "W -3.16 4.12 -0.02", "Se -1.56 2.90 1.73", "Se -1.53 2.85 -1.65", "W 0.11 3.80 0.02", "Se 1.71 2.75 1.68", "Se 1.69 2.74 -1.64", "W 3.33 3.76 0.01", "W -1.60 -4.68 -0.01", "W -3.29 -1.91 -0.01", "Se -1.54 -2.73 1.65", "Se -1.53 -2.71 -1.63", "W 0.15 -1.76 0.03", "Se 1.67 -2.80 1.70", "Se 1.69 -2.78 -1.67", "W -5.30 0.64 -0.01", "Se -3.47 -0.12 1.74", "Se -3.52 -0.10 -1.76"]}, "run_times": ["relaxation with r²SCAN+rVV10 in our DFT code (3 atoms): 8 s on 8 vCPUs (AMD EPYC).", "starting structures, relaxed by the learned potential PET-MAD-S 1.6 (79 atoms): 44 s on 4 vCPUs (AMD EPYC).", "r²SCAN+rVV10 relaxations in our DFT code, with searches for lower electronic states, 21 runs (79 to 80 atoms): 139 to 1,451 s each on 16 vCPUs (AMD EPYC, Intel Xeon).", "a search for resting places and paths, by the learned potential PET-MAD-S 1.6 (80 atoms): 1,327 s on 8 vCPUs (AMD EPYC).", "r²SCAN+rVV10 climbing elastic band in our DFT code, with a search for lower electronic states at its top, 3 runs (80 atoms): 1,365 to 2,513 s each on 16 vCPUs (AMD EPYC).", "single points in our DFT code, with searches for lower electronic states, by r²SCAN+rVV10, rev-vdW-DF2, RPBE, 5 runs (1 to 80 atoms): 29 to 928 s each on 16 vCPUs (AMD EPYC).", "HSE06+rVV10 single point in our DFT code, started from r²SCAN+rVV10's, with searches for lower electronic states, 4 runs (1 to 80 atoms): 16 to 64 s each on one H200.", "single points in our DFT code, with searches for lower electronic states, by r²SCAN+rVV10 (79 atoms): 293 s on 16 vCPUs (AMD EPYC).", "r²SCAN+rVV10 relaxation of the solid metal in our DFT code (1 atoms): 9 s on 8 vCPUs (AMD EPYC)."]}